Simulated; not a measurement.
{"formula": "In6GaSn2", "space_group": "C2/m", "property": "plasma frequency and Fermi velocity", "method": {"name": "r²SCAN", "program": "The DFT code and BoltzTraP2 26.3.1", "known_error": "In our tests on 28 metals, its plasma frequencies missed the measured ones by 13% in the median and were mostly too high, most of all in the magnets Fe and FeSn, at 1.7 and 2.6 times the measured."}, "notes": ["BoltzTraP2 interpolated the bands from 15806 irreducible k-points. The sums over the Fermi surface are at 300 K, without spin–orbit coupling. The plasma frequency is Drude's, unscreened. All electrons are taken to have one mean free path λ, which isn't calculated. Correlations that make electrons heavier are left out.", "The remaining notes are on the crystal's structure and ground state.", "r²SCAN puts grey tin, the reference for Sn, about 0.1 eV per atom too far below white tin, the metal (against the real difference in Mehl et al., arXiv:2010.07168). So a metal's formation energy can be about 0.1 eV too high for each Sn atom, as our fit to measured intermetallics also finds, with a wide scatter. That changes its energy above the hull only where elemental Sn is a competing phase."], "caution": "The crystal's structure or ground state is in some doubt; see the notes after the results.", "structure": {"cell": {"a": 11.668, "b": 4.354, "c": 10.336, "beta": 117.05}, "sites": [["In", "4i", 0.0341, 0, 0.3298], ["In", "4i", 0.3421, 0, 0.4277], ["In", "4i", 0.3514, 0, 0.117], ["Ga", "2a", 0, 0, 0], ["Sn", "4i", 0.3252, 0, 0.806]], "relaxed_in": "r²SCAN", "starting_structure": "a calculated one from the Alexandria database"}, "values": {"plasma_frequency_eV": 7.37, "rms_fermi_velocity_1e5_m_per_s": 11.6, "resistivity_times_mean_free_path_1e-16_ohm_m2": 11.0, "lowest_plasma_frequency_eV": 7.04, "highest_plasma_frequency_eV": 7.71, "resistivity_times_mean_free_path_along_best_axis_1e-16_ohm_m2": 10.2, "resistivity_times_mean_free_path_along_worst_axis_1e-16_ohm_m2": 11.8}, "ground_state": {"method": "r²SCAN", "program": "dft", "energy_above_hull_meV_per_atom": 87, "magnetic_order": "none"}, "notes_on_the_results": {"notes": ["The plasma frequency is 7.71 eV along b, 7.35 at 5° from the normal to the bc plane and 7.04 at 5° from c, with a root mean square of 7.37. On their own k-mesh, these sums have 0.40 states per eV and atom at the Fermi level.", "The resistivity times λ is 10.2 × 10⁻¹⁶ Ω m² along b, 11.2 at 6° from the normal to the bc plane and 11.8 at 6° from c, with a harmonic mean of 11.0.", "The remaining notes are on the crystal's structure and ground state.", "The crystal's relaxation moved far from the starting structure."]}, "run_times": {"this_property": ["r²SCAN single point with band energies, 20 runs (9 atoms, 240 k-points): from 6 s (bands at 112 k-points) to 2.1 min (bands at 1,707 k-points) on 16 vCPUs, summing to 15 min.", "BoltzTraP2, band interpolation and Boltzmann transport, 4 runs (9 atoms, 9 bands): from 15 s (112 irreducible k-points) to 33 s (1,876 irreducible k-points) on 4 vCPUs (AMD EPYC), summing to 94 s.", "BoltzTraP2, band interpolation and Boltzmann transport, 2 runs (9 atoms, 9 bands): 2.8 min (5,121 irreducible k-points) and 16 min (15,806 irreducible k-points) on 32 vCPUs.", "Together these used 14 vCPU-hours."]}}